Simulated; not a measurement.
{"formula": "GeIrS3", "space_group": "P2_1/m", "property": "relaxed structure and formation energy", "method": {"name": "r²SCAN+rVV10", "program": "dft", "known_error": "On layered crystals in our tests, it missed measured formation enthalpies by 0.08 eV per atom and volumes by 1.9% on average. Its competing phases and elements may have used any of our builds. Put on one zero, their energies agreed within 0.13 meV per atom in nine of ten, but about one magnetic run in fifty ended in another state."}, "notes": ["The values with spin–orbit coupling rest on a further run, with no atom moved. All the others leave it out.", "The hull is built from a list of measured and predicted phases of these elements, in the same method. Most of those were relaxed by a learned potential and then loosely by DFT, which in a few left the potential's cell as it was.", "In our tests the cohesive energies of 22 transition metals missed by 0.4 eV per atom on average, and a compound carries its elements' errors in proportion.", "The states at the Fermi level are averaged over about 0.1 eV.", "A label such as S1 counts that element's sites, in the structure's order.", "Our list of phases has no other structure of this formula, so none was compared."], "values": {"formation_energy_eV_per_atom": -0.393, "energy_above_hull_meV_per_atom": 107, "cohesive_energy_eV_per_atom": 4.57, "band_gap_eV": 0.0, "states_at_fermi_level_per_eV_per_atom": 0.25, "unenhanced_sommerfeld_coefficient_mJ_per_K2_per_mol_of_atoms": 0.58, "density_g_per_cm3": 6.4, "volume_Å3_per_atom": 18.72, "magnetic_order": "none", "formation_energy_with_spin_orbit_eV_per_atom": -0.394, "band_gap_with_spin_orbit_eV": 0.0, "states_at_fermi_level_with_spin_orbit_per_eV_per_atom": 0.25, "dimensions_of_bonding": 2, "is_polar": false, "nearest_neighbours_Å": {"Ge–S": 2.32, "Ir–S": 2.37}, "neighbours": {"Ge": "6 S (3 at 2.32 to 2.36 and 3 at 2.75 to 2.90 Å)", "Ir": "6 S (3 at 2.37 and 3 at 2.39 Å) [IrS₆ octahedron, angles 82 to 97°]", "S1": "2 Ge at 2.36 Å and 1 Ir at 2.37 Å", "S2": "1 Ge at 2.32 Å and 2 Ir at 2.37 Å", "S3": "3 Ir at 2.39 Å and 3 Ge (1 at 2.75 and 2 at 2.90 Å)"}, "shortest_distances_of_other_pairs_Å": {"Ge–Ir": 3.54, "Ge–Ge": 3.54, "Ir–Ir": 3.54}, "lowest_mixture_of_other_formulas": [{"formula": "IrS2", "space_group": "Pnma", "share_of_atoms": 0.429, "formation_energy_eV_per_atom": -0.531, "structure_is_from": "the Materials Project"}, {"formula": "GeS2", "space_group": "I-42d", "share_of_atoms": 0.343, "formation_energy_eV_per_atom": -0.399, "structure_is_from": "the Materials Project"}, {"formula": "Ge3Ir2S3", "space_group": "R-3", "share_of_atoms": 0.229, "formation_energy_eV_per_atom": -0.594, "structure_is_from": "OQMD"}], "energy_above_that_mixture_meV_per_atom": 107}, "structure": {"cell": {"a": 6.128, "b": 3.544, "c": 8.623, "beta": 91.56}, "sites": [["Ge", "2e", 0.0825, 0.25, 0.201], ["Ir", "2e", 0.4199, 0.25, 0.8254], ["S", "2e", 0.0936, 0.25, 0.6714], ["S", "2e", 0.4273, 0.25, 0.3185], ["S", "2e", 0.7099, 0.25, 0.0165]], "relaxed_in": "r²SCAN+rVV10", "before_relaxation": {"source": "a calculated one from the Alexandria database", "space_group": "P2_1/m", "cell": {"a": 6.196, "b": 3.591, "c": 9.334, "beta": 93.81}, "sites": [["Ge", "2e", 0.0911, 0.25, 0.1872], ["Ir", "2e", 0.4119, 0.25, 0.8365], ["S", "2e", 0.0784, 0.25, 0.6924], ["S", "2e", 0.4449, 0.25, 0.2961], ["S", "2e", 0.7072, 0.25, 0.0174]]}}, "notes_on_the_results": {"notes": ["DFT reaches this structure both by itself and after a learned potential has taken the relaxation's first steps. No distortion of lower symmetry was looked for, except any that an order of spins or orbitals brings, so the crystal may be unstable against one.", "Through its 6 S, Ge shares edges with 4 Ge and 5 Ir, and corners with 3 Ir. Through its 6 S, Ir shares edges with 5 Ge and 4 Ir, and corners with 3 Ge.", "The strongest bonds, judged by their lengths, form layers, and the shortest contact between those is S–S at 3.61 Å.", "The formation energy is relative to diamond Ge, fcc Ir and orthorhombic S₈.", "No lower state came from starting with parallel spins.", "Its electrons could fill whole bands, but these overlap the next by at least 0.76 eV."]}, "run_times": {"relaxation_and_ground_state": ["The learned potential PET-MAD, first guess at the structure, which DFT may not use (10 atoms): 10 s on 4 vCPUs (AMD EPYC).", "r²SCAN+rVV10 single point, 3 runs (10 atoms): from 12 s (168 k-points, light settings) to 18 s (48 k-points, spin-polarised) on 4 vCPUs (AMD EPYC), summing to 48 s.", "r²SCAN+rVV10 single point, 2 runs (10 atoms, 168 k-points, spin-polarised, light settings): 8 to 10 s each on 16 vCPUs (AMD EPYC).", "r²SCAN+rVV10 relaxation, 5 runs (10 atoms): from 6 s (96 k-points, 2 steps) to 18 s (192 k-points, 9 steps) on 16 vCPUs (AMD EPYC), summing to 57 s.", "r²SCAN+rVV10 single point with band energies (10 atoms, 240 k-points, bands at 332 k-points): 12 s on 16 vCPUs (AMD EPYC).", "r²SCAN+rVV10 single point with density of states (10 atoms, 96 k-points, 768-point k-mesh for the density of states): 9 s on 16 vCPUs (AMD EPYC).", "r²SCAN+rVV10+SOC single point with density of states (10 atoms, 96 k-points, 768-point k-mesh for the density of states): 26 s on 16 vCPUs (AMD EPYC).", "Together these used 36 vCPU-minutes."]}}